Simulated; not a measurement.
{"formula": "CrNi2", "space_group": "I4/mmm", "property": "relaxed structure and formation energy", "method": {"name": "r²SCAN", "program": "dft", "known_error": "On magnetic metals in our tests, it missed measured formation enthalpies by 0.08 eV per atom and volumes by 2% on average. Its competing phases and elements may have used any of our builds. Put on one zero, their energies agreed within 0.13 meV per atom in nine of ten, but about one magnetic run in fifty ended in another state."}, "notes": ["A learned potential took the relaxation's first steps, and DFT finished it. No distortion of lower symmetry was looked for, except any that an order of spins or orbitals brings, so the crystal may be unstable against one.", "The hull is built from a list of measured and predicted phases of these elements, in the same method. Most of those were relaxed by a learned potential and then loosely by DFT, which in a few left the potential's cell as it was.", "In our tests the cohesive energies of 22 transition metals missed by 0.4 eV per atom on average, and a compound carries its elements' errors in proportion.", "The states at the Fermi level are averaged over about 0.1 eV.", "The formation energy is relative to antiferromagnetic bcc Cr and ferromagnetic fcc Ni.", "r²SCAN puts the magnetic metals Cr, Fe and Co too low in energy beside many of their compounds, so one that has been made can seem unstable, most of all where that element is among its competing phases. In our tests, the formation energies of CoSb, Co₂P, Zr₂Co, HfCo₂, FeGe, FeSi and Cr₃Si lay about 0.1 to 0.2 eV per atom above measured ones, but those of Pt's alloys with Cr or Fe (CrPt₃, FePt, FePt₃ and Fe₃Pt) lay about as far below.", "r²SCAN can give a metal moments that are too large, or that the real one lacks, and can choose the wrong order.", "r²SCAN's large moments on Cr made several metals' volumes over 5% too large in our tests."], "structure": {"cell": {"a": 2.504, "c": 10.691}, "sites": [["Cr", "2a", 0, 0, 0], ["Ni", "4e", 0, 0, 0.33]], "relaxed_in": "r²SCAN", "before_relaxation": {"source": "a calculated one from the Open Quantum Materials Database", "space_group": "I4/mmm", "cell": {"a": 2.456, "c": 10.775}, "sites": [["Cr", "2a", 0, 0, 0], ["Ni", "4e", 0, 0, 0.3349]]}}, "values": {"formation_energy_eV_per_atom": 0.01, "energy_above_hull_meV_per_atom": 10, "cohesive_energy_eV_per_atom": 4.25, "band_gap_eV": 0.0, "states_at_fermi_level_per_eV_per_atom": 0.74, "unenhanced_sommerfeld_coefficient_mJ_per_K2_per_mol_of_atoms": 1.75, "density_g_per_cm3": 8.39, "volume_Å3_per_atom": 11.17, "magnetic_order": "ferrimagnetic", "kind_of_order_is_decided_in_this_method": true, "net_moment_μB_per_formula_unit": 0.54, "dimensions_of_bonding": 3, "is_polar": false, "nearest_neighbours_Å": {"Ni–Ni": 2.46, "Cr–Cr": 2.5}, "neighbours": {"Cr": "4 Cr at 2.50 Å and 8 Ni at 2.54 Å [cuboctahedron]", "Ni": "8 Ni (4 at 2.46 and 4 at 2.50 Å) and 4 Cr at 2.54 Å [cuboctahedron]"}, "lowest_mixture_of_other_formulas": [{"formula": "Ni", "share_of_atoms": 0.667}, {"formula": "Cr", "share_of_atoms": 0.333}], "energy_above_that_mixture_meV_per_atom": 10}, "notes_on_the_results": {"notes": ["Another structure of this formula, one from the Materials Project in space group Immm, lies 3 meV per atom above the crystal, which counts as a tie, and has nearly the same volume."]}, "run_times": {"relaxation_and_ground_state": ["The learned potential PET-OMat, first guess at the structure, which DFT may not use (3 atoms): 10 s on 4 vCPUs (AMD EPYC).", "r²SCAN single point, 28 runs: from 5 s (3 atoms, 1,600 k-points, light settings) to 65 s (6 atoms, 1,344 k-points, spin-polarised) on 4 vCPUs (Intel Xeon), summing to 9.9 min.", "r²SCAN single point, 2 runs (6 atoms, 800 k-points, spin-polarised, light settings): 8 to 11 s each on 16 vCPUs (Intel Xeon).", "r²SCAN relaxation, 4 runs (3 atoms, 1,125 k-points, spin-polarised): from 19 s (7 steps) to 26 s (8 steps) on 4 vCPUs (Intel Xeon), summing to 87 s.", "r²SCAN relaxation, 5 runs (spin-polarised): from 15 s (6 atoms, 540 k-points, 7 steps) to 22 s (3 atoms, 6,561 k-points, 7 steps) on 16 vCPUs (Intel Xeon), summing to 99 s.", "r²SCAN single point with band energies (6 atoms, 1,344 k-points, bands at 532 k-points, spin-polarised): 10 s on 16 vCPUs (AMD EPYC).", "Together these used 80 vCPU-minutes."]}}